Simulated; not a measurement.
{"formula": "HfNiSn", "space_group": "F-43m", "property": "lattice thermal conductivity", "of": {"temperature_K": 300}, "method": {"name": "the phonons' Boltzmann equation with three-phonon, four-phonon and isotope scattering, and wave-like tunnelling between branches, on forces from r²SCAN", "program": "The DFT code, phono3py 4.13 and FourPhonon 1.3, with our own scripts for the force constants", "known_error": "In our test of r²SCAN near 300 K on 44 crystals that are bonded in three dimensions, it lay typically 13% above single crystals' measured values and 50% above polycrystals', and one in ten was off by a factor of 2."}, "notes": ["The conductivity is a mean over directions, for the perfect lattice as it is at 0 K, whether or not that survives to this temperature.", "The force constants were fitted to the forces in 78 randomly displaced supercells, with Born charges found by perturbation theory with r²SCAN.", "The strongest bonds set the cubic forces' share, which says little of a loosely held atom.", "The carriers' medians are weighted by the heat that each mode carries, and that of the free path needn't be the product of the other two. These medians follow whichever modes still carry the heat, so more scattering can raise them.", "Branches are counted from the lowest at each wavevector.", "The phonons' mesh has 4,913 wavevectors, and a listed mode's share of the heat is that of all its equivalent wavevectors together. The modes nearest Γ also stand for the longer waves that the mesh misses, so their shares, and those of the lowest frequencies, depend on the mesh.", "The grains' walls are taken to scatter every phonon.", "The crystal is taken as perfectly ordered, and any mixing of its elements on one kind of site, as in a solid solution, would usually lower the conductivity, and greatly if their masses differ widely.", "Wavevectors q are in the reciprocal axes of the conventional cell.", "The values leave out spin–orbit coupling.", "The remaining notes are on the crystal's structure and ground state.", "In an intermetallic compound, boride, carbide or silicide of a transition metal, the gap in r²SCAN can be too wide as well as too narrow."], "caution": "The crystal's structure or ground state is in some doubt; see the notes after the results.", "structure": {"cell": {"a": 6.077}, "sites": [["Hf", "4a", 0, 0, 0], ["Ni", "4c", 0.25, 0.25, 0.25], ["Sn", "4b", 0.5, 0.5, 0.5]], "relaxed_in": "r²SCAN", "starting_structure": "a calculated one from the Materials Project"}, "values": {"conductivity_W_per_m_K": 19, "isotopically_pure_conductivity_W_per_m_K": 20, "conductivity_in_100_nm_grains_W_per_m_K": 9.9, "frequency_below_which_heat_is_carried_in_100_nm_grains_cm-1": {"50%": 91, "90%": 158}, "percent_of_heat_by_the_lowest_three_branches_in_100_nm_grains": 83, "lattice_thermal_diffusivity_mm2_per_s": 9.1, "isochoric_heat_capacity_MJ_per_m3_K": 2.09, "heat_carriers": {"median_free_path_nm": 74, "median_speed_km_per_s": 2.6, "median_lifetime_ps": 22, "percent_of_heat_capacity_that_carries_half_the_heat": 1.8}, "frequency_below_which_heat_is_carried_cm-1": {"50%": 69, "90%": 144}, "percent_of_heat_by_frequency_cm-1": {"0 to 40": 27, "40 to 60": 18, "60 to 80": 13, "80 to 100": 17, "100 to 120": 12, "120 to 140": 2, "140 to 160": 5, "160 to 180": 4, "over 180": 2}, "percent_of_heat_by_branch": {"1": 25, "2": 26, "3": 39, "4": 4, "5": 3, "6": 3, "7 to 9": 0}, "modes_that_carry_the_most_heat": [{"branch": 3, "at": "q = (1/17, 1/17, 1/17)", "equivalent_wavevectors": 8, "frequency_cm-1": 27, "speed_km_per_s": 4.8, "lifetime_ps": 430, "percent_of_heat": 11.3}, {"branch": 3, "at": "q = (2/17, 2/17, 0)", "equivalent_wavevectors": 12, "frequency_cm-1": 44, "speed_km_per_s": 4.7, "lifetime_ps": 96, "percent_of_heat": 2.8}, {"branch": 1, "at": "q = (3/17, 1/17, 1/17)", "equivalent_wavevectors": 24, "frequency_cm-1": 29, "speed_km_per_s": 2.7, "lifetime_ps": 140, "percent_of_heat": 2.5}, {"branch": 3, "at": "q = (3/17, 1/17, 1/17)", "equivalent_wavevectors": 24, "frequency_cm-1": 52, "speed_km_per_s": 4.7, "lifetime_ps": 45, "percent_of_heat": 2.4}, {"branch": 3, "at": "q = (2/17, 0, 0)", "equivalent_wavevectors": 6, "frequency_cm-1": 32, "speed_km_per_s": 4.9, "lifetime_ps": 120, "percent_of_heat": 2.3}, {"branch": 2, "at": "q = (3/17, 1/17, 1/17)", "equivalent_wavevectors": 24, "frequency_cm-1": 30, "speed_km_per_s": 2.8, "lifetime_ps": 100, "percent_of_heat": 1.9}, {"branch": 3, "at": "q = (5/17, 3/17, 1/17)", "equivalent_wavevectors": 48, "frequency_cm-1": 88, "speed_km_per_s": 4.1, "lifetime_ps": 25, "percent_of_heat": 1.8}, {"branch": 1, "at": "q = (3/17, 3/17, 1/17)", "equivalent_wavevectors": 24, "frequency_cm-1": 38, "speed_km_per_s": 2.6, "lifetime_ps": 89, "percent_of_heat": 1.3}], "heat_capacity_weighted_anharmonic_linewidth_percent_of_frequency": 0.54, "cubic_forces_at_classical_thermal_displacements_percent_of_harmonic": 12, "four_phonon_percent_of_heat_carrying_phonons_scattering": 4, "tunnelling_percent_of_conductivity": 0}, "measured": ["The measured thermal conductivity of the lattice is 12 W/(m K), the highest of five measurements that differ 2.5-fold, at 300 K (quoted by Eliassen et al., arXiv:1611.01757, 2016).", "Defects scatter too, so a real sample's value tends to lie below a perfect crystal's.", "Measured: thermal conductivity 7 W/(m K) (MgAgAs type, 298 K, approximate value).", "Measured: thermal conductivity 12 W/(m K) (300 K).", "Measured: thermal conductivity 6.7 W/(m K) (300 K)."], "ground_state": {"method": "r²SCAN", "program": "dft", "energy_above_hull_meV_per_atom": 0, "magnetic_order": "none"}, "notes_on_the_results": {"notes": ["The conductivity would be 4% higher without four-phonon scattering, and 3% lower in the relaxation-time approximation.", "Our own correction for the longest sound waves, which phono3py's mesh samples poorly, gives 9% of the conductivity.", "By the fitted force constants, the lowest optical mode at Γ is 172 cm⁻¹, with 53% of its kinetic energy on Sn and 45% on Hf; and the lowest mode of the waves that double the cell, at X, is 86 cm⁻¹, moving the atoms mostly along the wavevector, with 67% of its kinetic energy on Hf and 33% on Sn. A mode can be low because its atoms are heavy, so these shares needn't show which atom is held most loosely.", "A separate calculation of its harmonic spectrum, by frozen waves, found no imaginary mode at its own wavevectors.", "The remaining notes are on the crystal's structure and ground state.", "Learned potentials relaxed some other structures of this formula and put them higher, and DFT didn't calculate them, so one may still be lower."]}, "run_times": {"this_property": ["Drawing of randomly displaced supercells: 1 s on 4 vCPUs (AMD EPYC).", "r²SCAN single point, 76 runs: from 20 s (18 atoms, 18 k-points) to 54 s (30 atoms, 16 k-points) on 4 vCPUs (AMD EPYC), summing to 45 min.", "r²SCAN single point, 6 runs (30 atoms): from 12 s (18 k-points) to 33 s (36 k-points) on 16 vCPUs (AMD EPYC), summing to 2.0 min.", "r²SCAN DFPT permittivity and Born charges with their ground state (3 atoms, 7×7×7 k-mesh, further k-points of its own for the field's response): 21 s on 4 vCPUs (AMD EPYC).", "phono3py and FourPhonon, phonon Boltzmann transport with three-phonon scattering and randomly sampled four-phonon processes, after a fit of force constants to given forces (3 atoms, 4,913 three-phonon q-points): 97 s on 16 vCPUs (AMD EPYC).", "Together these used 4.0 vCPU-hours."]}}